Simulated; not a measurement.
{"formula": "CsLuNb6Cl18", "space_group": "P-31c", "property": "electric field gradients and quadrupole couplings", "method": {"name": "r²SCAN", "program": "dft", "known_error": "In our tests on 74 crystals, 83 quadrupole couplings of various elements lay typically 10% from the measured ones, and within 25% four times in five, though small ones can be far off."}, "notes": ["The gradients are for atoms at rest. Vzz is the tensor's principal value of largest size. A coupling is the size of eQVzz/h, for the isotope's tabulated quadrupole moment Q (Stone, IAEA, INDC(NDS)-0833, 2021). A site's number counts its element's sites in the structure's order.", "Spin–orbit coupling is left out, which can move the gradients at and beside Lu. In our tests it moved some heavy elements' by next to nothing, and Bi's in Bi₂Se₃ by over half."], "values": {"sites": {"Cs": {"Vzz_1e21_V_per_m2": 3.43, "asymmetry": 0.0, "isotope": "133Cs", "quadrupole_coupling_size_MHz": 0.284, "highest_NQR_line_MHz": 0.061}, "Lu": {"Vzz_1e21_V_per_m2": -2.15, "asymmetry": 0.0, "isotope": "175Lu", "quadrupole_coupling_size_MHz": 182, "highest_NQR_line_MHz": 38.9}, "Nb": {"Vzz_1e21_V_per_m2": -3.61, "asymmetry": 0.11, "isotope": "93Nb", "quadrupole_coupling_size_MHz": 27.9, "highest_NQR_line_MHz": 4.65}, "Cl1": {"Vzz_1e21_V_per_m2": -9.03, "asymmetry": 0.56, "Vzz_axis": "at 88° to its shortest bond (to Nb)", "isotope": "35Cl", "quadrupole_coupling_size_MHz": 17.8, "highest_NQR_line_MHz": 9.38}, "Cl2": {"Vzz_1e21_V_per_m2": 10.3, "asymmetry": 0.39, "Vzz_axis": "at 28° to its shortest bond (to Lu)", "isotope": "35Cl", "quadrupole_coupling_size_MHz": 20.4, "highest_NQR_line_MHz": 10.4}, "Cl3": {"Vzz_1e21_V_per_m2": -9.26, "asymmetry": 0.47, "Vzz_axis": "at 89° to its shortest bond (to Nb)", "isotope": "35Cl", "quadrupole_coupling_size_MHz": 18.3, "highest_NQR_line_MHz": 9.47}}}, "structure": {"cell": {"a": 9.301, "c": 17.317}, "sites": [["Cs", "2c", "1/3", "2/3", 0.25], ["Lu", "2d", "2/3", "1/3", 0.25], ["Nb", "12i", 0.0424, 0.198, 0.9316], ["Cl", "12i", 0.0492, 0.2354, 0.1609], ["Cl", "12i", 0.0922, 0.4515, 0.8372], ["Cl", "12i", 0.1373, 0.4181, 0.4988]], "relaxed_in": "r²SCAN", "starting_structure": "a measured one from the Crystallography Open Database"}, "ground_state": {"method": "r²SCAN", "program": "dft", "energy_above_hull_meV_per_atom": 0, "magnetic_order": "none"}, "notes_on_the_results": {"notes": ["By Löwdin's projections, Cl1's p orbital along the axis of Vzz holds 1.87 electrons, and the two across it 1.72 each on average; Cl2's p orbital along the axis of Vzz holds 1.73 electrons, and the two across it 1.88 each on average; Cl3's p orbital along the axis of Vzz holds 1.87 electrons, and the two across it 1.72 each on average. These counts move charge from anions to cations, so they compare only between sites with like neighbours, and to about 0.03 electron. In our tests an imbalance of under 0.2 electron followed the gradient poorly.", "The remaining notes are on the crystal's structure and ground state.", "At its size, the gap in r²SCAN is typically 20 to 40% too narrow, by our tests, and can be under half the real one."]}, "run_times": {"this_property": ["r²SCAN single point with electric field gradients (52 atoms, 48 k-points): 26 s on 16 vCPUs (AMD EPYC).", "r²SCAN single point (52 atoms, 48 k-points): 41 s on 16 vCPUs (AMD EPYC).", "Together these used 18 vCPU-minutes."]}}